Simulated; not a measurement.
{"formula": "NiRhAsO6", "space_group": "P-31c", "property": "Bader charges", "method": {"name": "r²SCAN+U (U = 2.4 eV on Ni), with Bader's analysis of the density", "program": "our DFT code", "known_error": "In our tests on over 100 crystals, our DFT code's and VASP's mean charges of an element differed by 0.01 e in the median, and by about 0.3 e at most, in perchlorates, where our DFT code's match a calculation with all the electrons."}, "notes": ["A Bader charge is not an oxidation state: in a salt it's usually smaller, and in an alloy it also counts how the atoms share the space.", "Our own script averages the atoms' charges, and gives any maximum of the density on a bond between two like atoms of a non-metal or metalloid to those atoms.", "Electrons between the atoms, as in an electride, count as an atom's unless the density has a maximum there.", "The remaining notes are on the crystal's structure and ground state.", "r²SCAN+U can choose the wrong magnetic order, or give one to a crystal that really has none."], "caution": "The crystal's structure or ground state is in some doubt; see the notes after the results.", "values": {"mean_charges_e": {"Ni": 1.45, "Rh": 1.78, "As": 2.85, "O": -1.01}, "mean_basin_volumes_Å3": {"Ni": 9.0, "Rh": 10.2, "As": 5.9, "O": 11.0}}, "structure": {"cell": {"a": 4.929, "c": 8.638}, "sites": [["Ni", "2b", 0, 0, 0], ["Rh", "2c", "1/3", "2/3", 0.25], ["As", "2d", "2/3", "1/3", 0.25], ["O", "12i", 0.0174, 0.3616, 0.6329]], "relaxed_in": "r²SCAN+U (U = 2.4 eV on Ni)", "starting_structure": "a calculated one from the Alexandria database"}, "ground_state": {"method": "r²SCAN+U", "program": "our DFT code", "energy_above_hull_meV_per_atom": 86, "magnetic_order": "ferrimagnetic"}, "notes_on_the_results": {"notes": ["The remaining notes are on the crystal's structure and ground state.", "The Ni and Rh ions lie on a symmetry axis and, by a rough count from the net moment, may have their d level partly filled, and no run started from a Jahn–Teller distortion that alternates from ion to ion. So r²SCAN+U could have missed a gap that needs such a distortion, or an order of the orbitals or charges.", "The crystal comes out as a metal with its U, which suits insulators: a U favours moments, and an order of charges or orbitals that would open a gap can be missed.", "The ground state leaves out spin–orbit coupling, which is strong on Rh, and can change or remove the moments, and with them the order and any gap."]}, "run_times": {"this_property": ["Our DFT code, r²SCAN+U single point with Bader charges (18 atoms, 600 k-points, spin-polarised): 35 s on 16 vCPUs (AMD EPYC)."]}}